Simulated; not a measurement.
{"formula": "CsY(SeO3)2", "space_group": "Pa-3", "property": "orbital make-up of the electronic states", "method": {"name": "r²SCAN, with Löwdin's projections of the states", "program": "our DFT code", "known_error": "In our tests on 61 crystals, our DFT code and VASP agreed within 0.05 eV on a centre and 1 point on a share nine times in ten, but another choice of orbitals often changes a share by 10 to 60% of itself, and typically moves a centre by 0.1 eV, or by 0.3 for an early metal's d and 0.7 for a metal's p."}, "notes": ["Our DFT code projects the states on free atoms' orbitals, made orthogonal by Löwdin's method, and our own script averages over energy, so counts and shares are approximate.", "A shell's centre is the mean energy of the middle 80% of its filled states, over all its element's atoms, and its marks are the means around their 10% and 90% points. Its count includes its share of the bonds, so a formally empty shell has one too.", "What a shell has below the lowest energy that is counted, as in the 2s bands of N, O and F, is left out, so its count can be short.", "Energies are from the valence-band top, and states are counted down to −12 eV, or −17 for Cs 5p. A shell may have gaps between its marks, so its centre is a mean and needn't be a level. Weight in a distant band can pull a mark far out, and the centre too.", "The shares of the highest filled and the lowest empty state are means over any states that are degenerate with them. Those within 0.3 eV can differ, since a flatter band nearby can outweigh that state.", "The rest of the states lies in shells that aren't named, such as most elements' outer s, or in no orbital, as between the atoms. Most metals' empty p shells aren't projected on, so their neighbours' counts and shares take in part of that weight.", "The empty d shell of Cs isn't projected on, so the other atoms' shares take in part of that weight.", "The d shell of Y is wide enough to take in part of the neighbours' states, so its weight in the filled states can be too high.", "These states are calculated without spin–orbit coupling, which would split Cs 5p and Se 4p.", "The remaining notes are on the crystal's structure and ground state.", "The gap in r²SCAN is typically 20 to 30% too narrow, by our tests."], "structure": {"cell": {"a": 8.857}, "sites": [["Cs", "4a", 0, 0, 0], ["Y", "4b", 0.5, 0.5, 0.5], ["Se", "8c", 0.2379, 0.2379, 0.2379], ["O", "24d", 0.0821, 0.1796, 0.6614]], "relaxed_in": "r²SCAN", "starting_structure": "a measured one from the Crystallography Open Database"}, "values": {"filled_shells": {"Cs 5p": {"electrons_per_atom": 6.0, "centre_eV": -6.88, "lower_mark_eV": -7.0, "upper_mark_eV": -5.8}, "Y 4d": {"electrons_per_atom": 1.2, "centre_eV": -3.47, "lower_mark_eV": -7.5, "upper_mark_eV": -1.3}, "Se 4p": {"electrons_per_atom": 2.1, "centre_eV": -4.95, "lower_mark_eV": -6.4, "upper_mark_eV": -1.5}, "O 2p": {"electrons_per_atom": 4.9, "centre_eV": -2.66, "lower_mark_eV": -6.0, "upper_mark_eV": -0.9}}, "shares_within_0.3_eV_of_the_valence_band_top_percent": {"O 2p": 72, "Se 4p": 12, "Y 4d": 1, "the rest": 15}, "shares_within_0.3_eV_of_the_conduction_band_bottom_percent": {"Se 4p": 44, "Y 4d": 20, "O 2p": 14, "the rest": 23}, "shares_of_the_highest_filled_state_percent": {"O 2p": 72, "Se 4p": 11, "the rest": 16}, "shares_of_the_lowest_empty_state_percent": {"Se 4p": 43, "Y 4d": 22, "O 2p": 11, "the rest": 23}}, "ground_state": {"method": "r²SCAN", "program": "our DFT code", "energy_above_hull_meV_per_atom": 0, "magnetic_order": "none"}, "notes_on_the_results": {"notes": ["The highest energy at which Cs 5p holds most of the states is −6.72 eV, and the next band begins 0.70 eV above that."]}, "run_times": {"this_property": ["Our DFT code, r²SCAN single point with density of states (40 atoms, 3×3×3 k-mesh, 7×7×7 k-mesh for the density of states): 47 s on 16 vCPUs (AMD EPYC)."]}}